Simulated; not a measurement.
{"formula": "Y4Zr2In3N3", "space_group": "C2/c", "property": "electric field gradients and quadrupole couplings", "method": {"name": "r²SCAN", "program": "dft", "known_error": "In our tests on 74 crystals, 83 quadrupole couplings of various elements lay typically 10% from the measured ones, and within 25% four times in five, though small ones can be far off."}, "notes": ["The gradients are for atoms at rest. Vzz is the tensor's principal value of largest size. A coupling is the size of eQVzz/h, for the isotope's tabulated quadrupole moment Q (Stone, IAEA, INDC(NDS)-0833, 2021). A site's number counts its element's sites in the structure's order.", "Spin–orbit coupling is left out, which can move the gradients at and beside In. In our tests it moved some heavy elements' by next to nothing, and Bi's in Bi₂Se₃ by over half."], "caution": "Some of these results are doubtful; see the notes after them.", "structure": {"cell": {"a": 10.391, "b": 6.003, "c": 15.641, "beta": 102.92}, "sites": [["Y", "8f", 0.113, 0.0787, 0.0882], ["Y", "8f", 0.2181, 0.0862, 0.4118], ["Zr", "8f", 0.0602, 0.4145, 0.9247], ["In", "4e", 0, 0.8785, 0.25], ["In", "8f", 0.1477, 0.4353, 0.2488], ["N", "4c", 0.25, 0.25, 0], ["N", "8f", 0.0794, 0.2615, 0.5]], "relaxed_in": "r²SCAN", "starting_structure": "a calculated one from the Open Quantum Materials Database"}, "values": {"sites": {"Y1": {"Vzz_1e21_V_per_m2": 2.86, "asymmetry": 0.27}, "Y2": {"Vzz_1e21_V_per_m2": 2.84, "asymmetry": 0.26}, "Zr": {"Vzz_1e21_V_per_m2": 4.23, "asymmetry": 0.26, "isotope": "91Zr", "quadrupole_coupling_size_MHz": 18.0, "highest_NQR_line_MHz": 5.32}, "In1": {"Vzz_1e21_V_per_m2": -28.4, "asymmetry": 0.32, "Vzz_axis": "at 90° to its shortest bond (to In)", "isotope": "115In", "quadrupole_coupling_size_MHz": 530, "highest_NQR_line_MHz": 87.6}, "In2": {"Vzz_1e21_V_per_m2": -28.2, "asymmetry": 0.31, "Vzz_axis": "at 89° to its shortest bond (to In)", "isotope": "115In", "quadrupole_coupling_size_MHz": 526, "highest_NQR_line_MHz": 87.0}, "N1": {"Vzz_1e21_V_per_m2": -0.14, "asymmetry": 0.98, "isotope": "14N", "quadrupole_coupling_size_MHz": 0.071, "highest_NQR_line_MHz": 0.07}, "N2": {"Vzz_1e21_V_per_m2": -0.11, "asymmetry": 0.84, "isotope": "14N", "quadrupole_coupling_size_MHz": 0.054, "highest_NQR_line_MHz": 0.052}}}, "ground_state": {"method": "r²SCAN", "program": "dft", "energy_above_hull_meV_per_atom": 77, "magnetic_order": "none"}, "notes_on_the_results": {"notes": ["By Löwdin's projections, In1's p orbital along the axis of Vzz holds 1.08 electrons, and the two across it 0.62 each on average; In2's p orbital along the axis of Vzz holds 1.09 electrons, and the two across it 0.62 each on average. These counts move charge from anions to cations, so they compare only between sites with like neighbours, and to about 0.03 electron. In our tests such counts followed large changes of a gradient, but not always those of about 10%.", "At Y1, Y2, Zr, N1 and N2, a coarser mesh of k-points may change the gradient by up to a quarter, or by 0.04 × 10²¹ V/m² where it is small.", "Where the asymmetry is near 1, Vzz's sign and axis say little."]}, "run_times": {"this_property": ["r²SCAN single point with electric field gradients, 2 runs (24 atoms): 26 s (192 k-points) and 49 s (432 k-points) on 16 vCPUs (Intel Xeon).", "r²SCAN single point (24 atoms, 200 k-points): 41 s on 16 vCPUs (Intel Xeon).", "Together these used 31 vCPU-minutes."]}}